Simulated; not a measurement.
{"formula": "Y2HfN3", "space_group": "Immm", "property": "orbital make-up of the electronic states", "method": {"name": "r²SCAN, with Löwdin's projections of the states", "program": "our DFT code", "known_error": "In our tests on 61 crystals, our DFT code and VASP agreed within 0.05 eV on a centre and 1 point on a share nine times in ten, but another choice of orbitals often changes a share by 10 to 60% of itself, and typically moves a centre by 0.1 eV, or by 0.3 for an early metal's d and 0.7 for a metal's p."}, "notes": ["Our DFT code projects the states on free atoms' orbitals, made orthogonal by Löwdin's method, and our own script averages over energy, so counts and shares are approximate.", "A shell's centre is the mean energy of the middle 80% of its filled states, over all its element's atoms, and its marks are the means around their 10% and 90% points. Its count includes its share of the bonds, so a formally empty shell has one too.", "What a shell has below the lowest energy that is counted, as in the 2s bands of N, O and F, is left out, so its count can be short.", "Energies are from the Fermi level, and states are counted down to −12 eV. A shell may have gaps between its marks, so its centre is a mean and needn't be a level. Weight in a distant band can pull a mark far out, and the centre too.", "Densities of states are of both spins, and are converged to about 5%, except beside narrow peaks and in dips. Those at the Fermi level are averaged over about 0.1 eV, so beside a steep edge they take in its tail.", "The rest of the states lies in shells that aren't named, such as most elements' outer s, or in no orbital, as between the atoms. Most metals' empty p shells aren't projected on, so their neighbours' counts and shares take in part of that weight.", "The d shell of Y is wide enough to take in part of the neighbours' states, so its weight in the filled states and at the Fermi level can be too high.", "These states are calculated without spin–orbit coupling, which would split Hf 5d."], "caution": "The crystal's structure or ground state is in some doubt; see the notes after the results.", "values": {"filled_shells": {"Y 4d": {"electrons_per_atom": 1.6, "centre_eV": -3.99, "lower_mark_eV": -5.9, "upper_mark_eV": -0.9}, "Hf 5d": {"electrons_per_atom": 2.1, "centre_eV": -4.35, "lower_mark_eV": -5.8, "upper_mark_eV": -1.4}, "N 2p": {"electrons_per_atom": 4.2, "centre_eV": -4.27, "lower_mark_eV": -5.7, "upper_mark_eV": -3.0}}, "states_at_the_fermi_level_per_eV_per_atom": 0.18, "mean_states_per_eV_per_atom_in_ranges_from_the_fermi_level": {"−1.5 to 0 eV": 0.1, "−0.3 to 0 eV": 0.16, "0 to 0.3 eV": 0.19, "0 to 1.5 eV": 0.27}, "shares_at_the_fermi_level_percent": {"Y 4d": 50, "Hf 5d": 29, "N 2p": 18, "the rest": 3}, "states_at_the_fermi_level_per_eV_per_atom_of_its_element": {"Y 4d": 0.26, "Hf 5d": 0.31, "N 2p": 0.063}}, "structure": {"cell": {"a": 3.338, "b": 4.76, "c": 10.132}, "sites": [["Y", "4i", 0, 0, 0.3331], ["Hf", "2a", 0, 0, 0], ["N", "2d", 0.5, 0, 0.5], ["N", "4j", 0.5, 0, 0.152]], "relaxed_in": "r²SCAN", "starting_structure": "a calculated one, made by putting other elements into a structure from the Materials Project or the Crystallography Open Database and relaxing it with the learned potential PET-OMat"}, "ground_state": {"method": "r²SCAN", "program": "our DFT code", "energy_above_hull_meV_per_atom": 22, "magnetic_order": "none"}, "notes_on_the_results": {"notes": ["Within 1.5 eV of the Fermi level the density of states, per eV and atom and averaged over about 0.1 eV, is highest (0.38) at the upper end of that range. Within 1.5 eV of the Fermi level it is lowest (0.043) at the lower end of that range.", "The remaining notes are on the crystal's structure and ground state.", "Another structure of this formula, one from OQMD in space group P-3m1, lies 13 meV per atom below the crystal."]}, "run_times": {"this_property": ["Our DFT code, r²SCAN single point with density of states (6 atoms, 11×11×11 k-mesh, 21×21×21 k-mesh for the density of states): 24 s on 16 vCPUs (AMD EPYC)."]}}